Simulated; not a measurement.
{"series": "A molecule breaks one of a surface atom's bonds (the etchant: HX; the proton's relay: none; the surface: Ge(100)-(2×1), with one X on each dimer atom; the site: 1; the bond: to *Ge (a back bond); the atom's end groups: X₃; the atom's bonds to the solid: 1; the earlier steps: 2 × X₂)", "what_changes": "the halogen X", "about": "These values are gathered from the members' own records, and the series may have further members that aren't given here. A pair of members is compared in the methods that have both. The methods disagree on it if two put it in opposite orders, each by more than any stated margin, and it's otherwise too close to tell if one is within that margin. Signs are counted likewise. A percentage is null where the mean size is within the margin. Agreement between methods doesn't show that they're right.", "quantities": [{"quantity": "the barrier from the lowest earlier minimum on the surface to the saddle, in eV", "methods_and_checks": ["Plane-wave PAW DFT on slabs in VASP 6.6.1, with no zero-point terms. A learned potential proposed the structures, r²SCAN+rVV10 converged them, and any other method is a single point on those. Where 17 saddles from the same search were set against experiments, mostly for small molecules on silicon and metals, r²SCAN+rVV10's energy from the gas was off by 0.38 eV on average (70% of their mean size), and too low in 16. Against seven measured activation energies of eliminations from silanes, halodisilanes and germanes in the gas, r²SCAN+rVV10 with zero-point terms was off by 0.18 eV on average (8%), and missed our mark on the changes between like reactions (0.28 eV off, or about 100% of their mean size). On those molecules ωB97M-V (7%) and CCSD(T) (5%) met our marks. The highest step of one atom's removal didn't predict the measured activation energies of eight whole etches of Si and SiO₂, and missed our mark. Three of those, all by halogens or their atoms, had a stage for which no path to a stable product was found, and the other five were off by 0.8 eV on average (about 80%). These checks, and any counts of repeated searches, are from calculations in our DFT code, another code. The quickest 26 of 28 steps that were searched afresh in both codes had the same sort of outcome, though in one a search found only a part of the path. Their r²SCAN+rVV10 barriers and other energies differed by a mean 0.018 eV (under 2%), and by at most 0.05 eV but for two reaction energies (0.13 and 0.28 eV), whose searches probably found different products. The other 2 weren't compared. RPBE has no dispersion term, so can put a state that dispersion binds, as it does a large adsorbed molecule, far too high. The methods' agreement is therefore also counted without it. A value “on a cluster” is a hybrid's on the slab, corrected to the named method on a cluster that is cut from it, and so isn't independent of that hybrid's."], "members": [{"member": "F", "note": "Its own record lists a doubt. Earlier steps left its group in a pit, and the value includes the relief of any strain there.", "r²SCAN+rVV10": 1.95, "HSE06-D3(BJ)": 2.11, "rev-vdW-DF2": 1.94, "RPBE": 1.92, "ωB97M-V on a cluster": 2.23}, {"member": "Br", "note": "Its own record lists a doubt. Its path starts with one bond already parted, for which no saddle was located. Earlier steps left its group in a pit, and the value includes the relief of any strain there. Its layer is crowded, and the value includes that strain or its relief. ", "r²SCAN+rVV10": 0.75, "HSE06-D3(BJ)": 0.85, "rev-vdW-DF2": 0.84, "RPBE": 1.51, "ωB97M-V on a cluster": 1.12}], "agreement": {"margin": 0.03, "all methods but RPBE and ωB97M-V on a cluster": {"on_each_member's_sign": {"agree": 2, "disagree": 0}, "on_each_pair's_order": {"agree": 1, "disagree": 0}}, "all methods": {"on_each_member's_sign": {"agree": 2, "disagree": 0}, "on_each_pair's_order": {"agree": 1, "disagree": 0}}, "HSE06-D3(BJ) against r²SCAN+rVV10": {"on_each_member's_sign": {"agree": 2, "disagree": 0}, "on_each_pair's_order": {"agree": 1, "disagree": 0}, "mean_difference": 0.13, "mean_absolute_difference_as_percent_of_the_mean_size": 9.6, "mean_absolute_difference_in_changes_between_members_as_percent_of_their_mean_size": 5.0}, "rev-vdW-DF2 against r²SCAN+rVV10": {"on_each_member's_sign": {"agree": 2, "disagree": 0}, "on_each_pair's_order": {"agree": 1, "disagree": 0}, "mean_difference": 0.04, "mean_absolute_difference_as_percent_of_the_mean_size": 3.7, "mean_absolute_difference_in_changes_between_members_as_percent_of_their_mean_size": 8.3}, "RPBE against r²SCAN+rVV10": {"on_each_member's_sign": {"agree": 2, "disagree": 0}, "on_each_pair's_order": {"agree": 1, "disagree": 0}, "mean_difference": 0.365, "mean_absolute_difference_as_percent_of_the_mean_size": 29.3, "mean_absolute_difference_in_changes_between_members_as_percent_of_their_mean_size": 65.8}, "ωB97M-V on a cluster against r²SCAN+rVV10": {"on_each_member's_sign": {"agree": 2, "disagree": 0}, "on_each_pair's_order": {"agree": 1, "disagree": 0}, "mean_difference": 0.325, "mean_absolute_difference_as_percent_of_the_mean_size": 24.1, "mean_absolute_difference_in_changes_between_members_as_percent_of_their_mean_size": 7.5}}}, {"quantity": "the largest rise on the whole way from the reactants to the products, any desorption included, in eV", "methods_and_checks": ["Plane-wave PAW DFT on slabs in VASP 6.6.1, with no zero-point terms. A learned potential proposed the structures, r²SCAN+rVV10 converged them, and any other method is a single point on those. Where 17 saddles from the same search were set against experiments, mostly for small molecules on silicon and metals, r²SCAN+rVV10's energy from the gas was off by 0.38 eV on average (70% of their mean size), and too low in 16. Against seven measured activation energies of eliminations from silanes, halodisilanes and germanes in the gas, r²SCAN+rVV10 with zero-point terms was off by 0.18 eV on average (8%), and missed our mark on the changes between like reactions (0.28 eV off, or about 100% of their mean size). On those molecules ωB97M-V (7%) and CCSD(T) (5%) met our marks. The highest step of one atom's removal didn't predict the measured activation energies of eight whole etches of Si and SiO₂, and missed our mark. Three of those, all by halogens or their atoms, had a stage for which no path to a stable product was found, and the other five were off by 0.8 eV on average (about 80%). These checks, and any counts of repeated searches, are from calculations in our DFT code, another code. The quickest 26 of 28 steps that were searched afresh in both codes had the same sort of outcome, though in one a search found only a part of the path. Their r²SCAN+rVV10 barriers and other energies differed by a mean 0.018 eV (under 2%), and by at most 0.05 eV but for two reaction energies (0.13 and 0.28 eV), whose searches probably found different products. The other 2 weren't compared. RPBE has no dispersion term, so can put a state that dispersion binds, as it does a large adsorbed molecule, far too high. The methods' agreement is therefore also counted without it. A value “on a cluster” is a hybrid's on the slab, corrected to the named method on a cluster that is cut from it, and so isn't independent of that hybrid's."], "members": [{"member": "F", "note": "Its own record lists a doubt. Earlier steps left its group in a pit, and the value includes the relief of any strain there.", "r²SCAN+rVV10": 1.95, "HSE06-D3(BJ)": 2.11, "rev-vdW-DF2": 1.94, "RPBE": 1.92, "ωB97M-V on a cluster": 2.23}, {"member": "Br", "note": "Its own record lists a doubt. Its path starts with one bond already parted, for which no saddle was located. Earlier steps left its group in a pit, and the value includes the relief of any strain there. Its layer is crowded, and the value includes that strain or its relief. ", "r²SCAN+rVV10": 0.75, "HSE06-D3(BJ)": 0.85, "rev-vdW-DF2": 0.84, "RPBE": 1.51, "ωB97M-V on a cluster": 1.12}], "agreement": {"margin": 0.03, "all methods but RPBE and ωB97M-V on a cluster": {"on_each_member's_sign": {"agree": 2, "disagree": 0}, "on_each_pair's_order": {"agree": 1, "disagree": 0}}, "all methods": {"on_each_member's_sign": {"agree": 2, "disagree": 0}, "on_each_pair's_order": {"agree": 1, "disagree": 0}}, "HSE06-D3(BJ) against r²SCAN+rVV10": {"on_each_member's_sign": {"agree": 2, "disagree": 0}, "on_each_pair's_order": {"agree": 1, "disagree": 0}, "mean_difference": 0.13, "mean_absolute_difference_as_percent_of_the_mean_size": 9.6, "mean_absolute_difference_in_changes_between_members_as_percent_of_their_mean_size": 5.0}, "rev-vdW-DF2 against r²SCAN+rVV10": {"on_each_member's_sign": {"agree": 2, "disagree": 0}, "on_each_pair's_order": {"agree": 1, "disagree": 0}, "mean_difference": 0.04, "mean_absolute_difference_as_percent_of_the_mean_size": 3.7, "mean_absolute_difference_in_changes_between_members_as_percent_of_their_mean_size": 8.3}, "RPBE against r²SCAN+rVV10": {"on_each_member's_sign": {"agree": 2, "disagree": 0}, "on_each_pair's_order": {"agree": 1, "disagree": 0}, "mean_difference": 0.365, "mean_absolute_difference_as_percent_of_the_mean_size": 29.3, "mean_absolute_difference_in_changes_between_members_as_percent_of_their_mean_size": 65.8}, "ωB97M-V on a cluster against r²SCAN+rVV10": {"on_each_member's_sign": {"agree": 2, "disagree": 0}, "on_each_pair's_order": {"agree": 1, "disagree": 0}, "mean_difference": 0.325, "mean_absolute_difference_as_percent_of_the_mean_size": 24.1, "mean_absolute_difference_in_changes_between_members_as_percent_of_their_mean_size": 7.5}}}, {"quantity": "the saddle's energy from the gas, in eV", "methods_and_checks": ["Plane-wave PAW DFT on slabs in VASP 6.6.1, with no zero-point terms. A learned potential proposed the structures, r²SCAN+rVV10 converged them, and any other method is a single point on those. Where 17 saddles from the same search were set against experiments, mostly for small molecules on silicon and metals, r²SCAN+rVV10's energy from the gas was off by 0.38 eV on average (70% of their mean size), and too low in 16. Against seven measured activation energies of eliminations from silanes, halodisilanes and germanes in the gas, r²SCAN+rVV10 with zero-point terms was off by 0.18 eV on average (8%), and missed our mark on the changes between like reactions (0.28 eV off, or about 100% of their mean size). On those molecules ωB97M-V (7%) and CCSD(T) (5%) met our marks. The highest step of one atom's removal didn't predict the measured activation energies of eight whole etches of Si and SiO₂, and missed our mark. Three of those, all by halogens or their atoms, had a stage for which no path to a stable product was found, and the other five were off by 0.8 eV on average (about 80%). These checks, and any counts of repeated searches, are from calculations in our DFT code, another code. The quickest 26 of 28 steps that were searched afresh in both codes had the same sort of outcome, though in one a search found only a part of the path. Their r²SCAN+rVV10 barriers and other energies differed by a mean 0.018 eV (under 2%), and by at most 0.05 eV but for two reaction energies (0.13 and 0.28 eV), whose searches probably found different products. The other 2 weren't compared. RPBE has no dispersion term, so can put a state that dispersion binds, as it does a large adsorbed molecule, far too high. The methods' agreement is therefore also counted without it. A value “on a cluster” is a hybrid's on the slab, corrected to the named method on a cluster that is cut from it, and so isn't independent of that hybrid's."], "members": [{"member": "F", "note": "Its own record lists a doubt. Earlier steps left its group in a pit, and the value includes the relief of any strain there.", "r²SCAN+rVV10": 1.3, "HSE06-D3(BJ)": 1.6, "rev-vdW-DF2": 1.39, "RPBE": 1.76, "ωB97M-V on a cluster": 1.67}, {"member": "Br", "note": "Its own record lists a doubt. Its path starts with one bond already parted, for which no saddle was located. Earlier steps left its group in a pit, and the value includes the relief of any strain there. Its layer is crowded, and the value includes that strain or its relief. ", "r²SCAN+rVV10": -0.4, "HSE06-D3(BJ)": -0.18, "rev-vdW-DF2": -0.3, "RPBE": -0.94, "ωB97M-V on a cluster": 0.07}], "agreement": {"margin": 0.03, "all methods but RPBE and ωB97M-V on a cluster": {"on_each_member's_sign": {"agree": 2, "disagree": 0}, "on_each_pair's_order": {"agree": 1, "disagree": 0}}, "all methods": {"on_each_member's_sign": {"agree": 1, "disagree": 1}, "on_each_pair's_order": {"agree": 1, "disagree": 0}}, "HSE06-D3(BJ) against r²SCAN+rVV10": {"on_each_member's_sign": {"agree": 2, "disagree": 0}, "on_each_pair's_order": {"agree": 1, "disagree": 0}, "mean_difference": 0.26, "mean_absolute_difference_as_percent_of_the_mean_size": 30.6, "mean_absolute_difference_in_changes_between_members_as_percent_of_their_mean_size": 4.7}, "rev-vdW-DF2 against r²SCAN+rVV10": {"on_each_member's_sign": {"agree": 2, "disagree": 0}, "on_each_pair's_order": {"agree": 1, "disagree": 0}, "mean_difference": 0.095, "mean_absolute_difference_as_percent_of_the_mean_size": 11.2, "mean_absolute_difference_in_changes_between_members_as_percent_of_their_mean_size": 0.6}, "RPBE against r²SCAN+rVV10": {"on_each_member's_sign": {"agree": 2, "disagree": 0}, "on_each_pair's_order": {"agree": 1, "disagree": 0}, "mean_difference": -0.04, "mean_absolute_difference_as_percent_of_the_mean_size": 58.8, "mean_absolute_difference_in_changes_between_members_as_percent_of_their_mean_size": 58.8}, "ωB97M-V on a cluster against r²SCAN+rVV10": {"on_each_member's_sign": {"agree": 1, "disagree": 1}, "on_each_pair's_order": {"agree": 1, "disagree": 0}, "mean_difference": 0.42, "mean_absolute_difference_as_percent_of_the_mean_size": 49.4, "mean_absolute_difference_in_changes_between_members_as_percent_of_their_mean_size": 5.9}}}, {"quantity": "the reaction energy, in eV", "methods_and_checks": ["Plane-wave PAW DFT on slabs in VASP 6.6.1, with no zero-point terms. A learned potential proposed the structures, r²SCAN+rVV10 converged them, and any other method is a single point on those. Where 17 saddles from the same search were set against experiments, mostly for small molecules on silicon and metals, r²SCAN+rVV10's energy from the gas was off by 0.38 eV on average (70% of their mean size), and too low in 16. Against seven measured activation energies of eliminations from silanes, halodisilanes and germanes in the gas, r²SCAN+rVV10 with zero-point terms was off by 0.18 eV on average (8%), and missed our mark on the changes between like reactions (0.28 eV off, or about 100% of their mean size). On those molecules ωB97M-V (7%) and CCSD(T) (5%) met our marks. The highest step of one atom's removal didn't predict the measured activation energies of eight whole etches of Si and SiO₂, and missed our mark. Three of those, all by halogens or their atoms, had a stage for which no path to a stable product was found, and the other five were off by 0.8 eV on average (about 80%). These checks, and any counts of repeated searches, are from calculations in our DFT code, another code. The quickest 26 of 28 steps that were searched afresh in both codes had the same sort of outcome, though in one a search found only a part of the path. Their r²SCAN+rVV10 barriers and other energies differed by a mean 0.018 eV (under 2%), and by at most 0.05 eV but for two reaction energies (0.13 and 0.28 eV), whose searches probably found different products. The other 2 weren't compared. RPBE has no dispersion term, so can put a state that dispersion binds, as it does a large adsorbed molecule, far too high. The methods' agreement is therefore also counted without it. A value “on a cluster” is a hybrid's on the slab, corrected to the named method on a cluster that is cut from it, and so isn't independent of that hybrid's."], "members": [{"member": "F", "note": "Its own record lists a doubt. Earlier steps left its group in a pit, and the value includes the relief of any strain there.", "r²SCAN+rVV10": 0.46, "HSE06-D3(BJ)": 0.31, "rev-vdW-DF2": 0.42, "RPBE": -0.52, "ωB97M-V on a cluster": 0.32}, {"member": "Br", "note": "Its own record lists a doubt. Earlier steps left its group in a pit, and the value includes the relief of any strain there. Its layer is crowded, and the value includes that strain or its relief.", "r²SCAN+rVV10": -2.28, "HSE06-D3(BJ)": -1.93, "rev-vdW-DF2": -1.82, "RPBE": -3.93, "ωB97M-V on a cluster": -2.13}], "agreement": {"margin": 0.03, "all methods but RPBE and ωB97M-V on a cluster": {"on_each_member's_sign": {"agree": 2, "disagree": 0}, "on_each_pair's_order": {"agree": 1, "disagree": 0}}, "all methods": {"on_each_member's_sign": {"agree": 1, "disagree": 1}, "on_each_pair's_order": {"agree": 1, "disagree": 0}}, "HSE06-D3(BJ) against r²SCAN+rVV10": {"on_each_member's_sign": {"agree": 2, "disagree": 0}, "on_each_pair's_order": {"agree": 1, "disagree": 0}, "mean_difference": 0.1, "mean_absolute_difference_as_percent_of_the_mean_size": 18.2, "mean_absolute_difference_in_changes_between_members_as_percent_of_their_mean_size": 18.2}, "rev-vdW-DF2 against r²SCAN+rVV10": {"on_each_member's_sign": {"agree": 2, "disagree": 0}, "on_each_pair's_order": {"agree": 1, "disagree": 0}, "mean_difference": 0.21, "mean_absolute_difference_as_percent_of_the_mean_size": 18.2, "mean_absolute_difference_in_changes_between_members_as_percent_of_their_mean_size": 18.2}, "RPBE against r²SCAN+rVV10": {"on_each_member's_sign": {"agree": 1, "disagree": 1}, "on_each_pair's_order": {"agree": 1, "disagree": 0}, "mean_difference": -1.32, "mean_absolute_difference_as_percent_of_the_mean_size": 96.0, "mean_absolute_difference_in_changes_between_members_as_percent_of_their_mean_size": 24.5}, "ωB97M-V on a cluster against r²SCAN+rVV10": {"on_each_member's_sign": {"agree": 2, "disagree": 0}, "on_each_pair's_order": {"agree": 1, "disagree": 0}, "mean_difference": 0.005, "mean_absolute_difference_as_percent_of_the_mean_size": 10.6, "mean_absolute_difference_in_changes_between_members_as_percent_of_their_mean_size": 10.6}}}]}